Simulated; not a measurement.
{"material": "amorphous ErYO₃ on GaN", "family": "amorphous insulators on GaN and silicon carbide", "design": {"channel": "GaN", "host": "Y", "guest": "Er", "share": 0.5, "nitrogen": 0}, "what": "one cell of amorphous ErYO₃", "formula": "Er20Y20O60", "method": "Quenched from the melt with the learned potential PET-MAD, which also gave the vibrations, and relaxed with its cell in r²SCAN (our DFT code). The gap with vibrations is from one snapshot, so its difference from the gap at rest is noisy. A gap is at Γ. It passes over one filled level for every 20 anions, and up to as many empty ones that are spread over fewer than ten atoms. The optical permittivity is from r²SCAN in VASP.", "check_against_measurements": {"summary": "Barriers for holes were compared with 18 photoemission values from three groups, mostly of simple oxides on GaN. A change of insulator within one group's values was 0.63 eV off, against 1.03 eV for predicting no change, but among the metal oxides alone it was hardly better than predicting no change. Barriers for electrons failed the same check (1.6 eV off, no better than no change), and oxynitrides, the interface's own dipole and the other properties are unchecked.", "properties": {"barrier for holes": {"bar": "missed, with an error in a change of 0.63 eV, where 0.5 was allowed and predicting no change gives 1.03", "least_change_taken_as_resolved": "0.65 eV"}}, "failed": {"barrier for electrons": "an error in a change of 1.63 eV, against a bar of 0.50 and 1.60 for predicting no change"}}, "known_limit": "Against 12 measured cases on GaN and SiC, ten of this method's conduction edges were within about 0.8 eV, as often high as low. MgO's was about 3 eV too low, and that of an oxide of Al and Ti 1.5 eV too high. So a change in the barrier for electrons between insulators was no better than predicting none. Where our DFT code holds a lanthanide's 4f shell in the core, it uses pslibrary's PAW files with an added f projector. That projector was set by agreement with VASP, so a repeat in VASP isn't wholly independent.", "caveats": ["The learned potential treated Er as Y. DFT has Er with its 4f shell in the core, so the edges leave out any 4f levels.", "By our own rule, a cell is partly crystallised if its cations' strongest Bragg peak is over half a perfect crystal's. Glassy ones have 0.15 to 0.4 of it, and some lie between.", "The hybrid's gaps of these glasses can miss those of real films by about 2 eV either way. Silica's is 9.9 eV against a measured 8.9 (Afanas'ev and Stesmans, 2000), and MgO's barriers on GaN are 2.3 eV for holes and 0.1 for electrons, against a measured 1.2 and 2.8 (Supardan and colleagues, 2019)."], "quench_ps": 13.8, "partly_crystallised": false, "density_g_cm3": 6.76, "optical_permittivity_zz": 3.781, "gap_ev": {"r2scan": 3.728, "hse06": 4.727, "dielectric_dependent_pbe0": 5.588, "dielectric_dependent_pbe0_with_vibrations": 5.37}, "cations": {"Er": {"anions_around": 6.25, "median_bond_angstrom": 2.256}, "Y": {"anions_around": 6.1, "median_bond_angstrom": 2.277}}, "largest_force_left_ev_angstrom": 0.05, "structure_from_learned_potential": {"lattice_angstrom": [[11.569, 0.0, 0.0], [0.0, 11.569, 0.0], [0.0, 0.0, 11.569]], "sites_fractional": [["Er", 0.0131, 0.5045, 0.1696], ["O", 0.846, 0.5744, 0.8251], ["O", 0.309, 0.1441, 0.2145], ["Y", 0.9722, 0.4349, 0.8107], ["Er", 0.3776, 0.9929, 0.3219], ["Y", 0.4533, 0.5598, 0.0956], ["Y", 0.5102, 0.3586, 0.8681], ["Er", 0.5332, 0.6935, 0.8209], ["O", 0.7927, 0.1145, 0.2419], ["O", 0.1531, 0.3831, 0.816], ["O", 0.0138, 0.9902, 0.6198], ["Er", 0.9985, 0.2456, 0.043], ["O", 0.0582, 0.1175, 0.1886], ["Y", 0.2012, 0.0335, 0.0862], ["O", 0.6808, 0.3362, 0.2553], ["Y", 0.871, 0.7592, 0.3084], ["Er", 0.6338, 0.1525, 0.6151], ["O", 0.4926, 0.8774, 0.9201], ["Er", 0.1939, 0.4079, 0.6317], ["Y", 0.5059, 0.7222, 0.3471], ["O", 0.2707, 0.8939, 0.1955], ["O", 0.1482, 0.8051, 0.476], ["Y", 0.7039, 0.2044, 0.1067], ["O", 0.32, 0.3415, 0.476], ["Y", 0.1536, 0.2114, 0.3204], ["Er", 0.2288, 0.5407, 0.8874], ["O", 0.4361, 0.4035, 0.234], ["O", 0.0716, 0.5834, 0.6959], ["Y", 0.054, 0.973, 0.8219], ["Er", 0.8147, 0.1706, 0.8472], ["Er", 0.2973, 0.4809, 0.3475], ["O", 0.3403, 0.6427, 0.2592], ["Y", 0.0577, 0.968, 0.4395], ["O", 0.2291, 0.0725, 0.4327], ["Er", 0.693, 0.002, 0.361], ["Er", 0.9215, 0.9866, 0.1436], ["O", 0.8802, 0.7011, 0.5864], ["Er", 0.2422, 0.217, 0.8386], ["O", 0.6282, 0.2024, 0.8234], ["O", 0.8155, 0.1209, 0.6664], ["Er", 0.8271, 0.921, 0.6157], ["O", 0.7026, 0.7004, 0.3934], ["O", 0.1853, 0.2051, 0.6495], ["O", 0.859, 0.9189, 0.4256], ["O", 0.8198, 0.4815, 0.4333], ["Y", 0.6156, 0.8497, 0.0872], ["Y", 0.7003, 0.5259, 0.2825], ["O", 0.6492, 0.6964, 0.9641], ["O", 0.3543, 0.4369, 0.9777], ["O", 0.5998, 0.4387, 0.018], ["O", 0.6122, 0.0521, 0.0495], ["O", 0.887, 0.8869, 0.7945], ["Y", 0.9516, 0.7124, 0.7681], ["O", 0.1806, 0.3882, 0.2331], ["O", 0.2567, 0.0204, 0.8893], ["Y", 0.9995, 0.1844, 0.6213], ["Er", 0.538, 0.2891, 0.3773], ["O", 0.4014, 0.8406, 0.4531], ["O", 0.6557, 0.9719, 0.5494], ["O", 0.4653, 0.0619, 0.6874], ["O", 0.5309, 0.5479, 0.4552], ["O", 0.8544, 0.1222, 0.021], ["O", 0.5481, 0.9015, 0.2662], ["O", 0.3751, 0.7884, 0.7194], ["O", 0.5687, 0.5135, 0.7512], ["O", 0.0254, 0.8698, 0.2669], ["Y", 0.4564, 0.4617, 0.6125], ["O", 0.0265, 0.6271, 0.3161], ["Er", 0.7053, 0.6192, 0.5612], ["Er", 0.5032, 0.0643, 0.8916], ["O", 0.7826, 0.8623, 0.1788], ["Er", 0.4931, 0.8888, 0.6068], ["O", 0.8517, 0.3422, 0.9283], ["Er", 0.2204, 0.7078, 0.6261], ["O", 0.8332, 0.5807, 0.1617], ["O", 0.0495, 0.9522, 0.0076], ["O", 0.9983, 0.1785, 0.4295], ["Y", 0.9896, 0.5542, 0.507], ["O", 0.1855, 0.5498, 0.4908], ["O", 0.7025, 0.1863, 0.4404], ["Y", 0.3296, 0.2993, 0.1081], ["O", 0.4804, 0.1158, 0.4229], ["O", 0.3661, 0.6674, 0.9539], ["O", 0.9333, 0.3391, 0.1933], ["O", 0.1384, 0.7918, 0.793], ["Y", 0.8436, 0.2714, 0.3541], ["O", 0.0096, 0.1688, 0.8246], ["O", 0.5826, 0.6544, 0.1889], ["Er", 0.7535, 0.5437, 0.9862], ["O", 0.3734, 0.3178, 0.727], ["O", 0.4139, 0.2121, 0.956], ["Er", 0.3522, 0.1735, 0.5669], ["O", 0.5416, 0.3054, 0.5625], ["O", 0.0572, 0.5203, 0.9847], ["O", 0.9948, 0.381, 0.6145], ["Y", 0.1804, 0.7577, 0.2988], ["O", 0.6216, 0.7542, 0.661], ["O", 0.3086, 0.5518, 0.7039], ["Y", 0.3066, 0.836, 0.8856], ["O", 0.1799, 0.2245, 0.0172]]}, "structure_after_r2scan": {"lattice_angstrom": [[11.544, 0.13, -0.305], [0.13, 11.539, -0.085], [-0.305, -0.085, 11.228]], "sites_fractional": [["Er", 0.0027, 0.5166, 0.1487], ["O", 0.8295, 0.5617, 0.7689], ["O", 0.3055, 0.1438, 0.2208], ["Y", 0.9768, 0.4337, 0.7986], ["Er", 0.3855, 0.9942, 0.3243], ["Y", 0.445, 0.5564, 0.1062], ["Y", 0.4956, 0.3545, 0.8832], ["Er", 0.5173, 0.6881, 0.8184], ["O", 0.7974, 0.1188, 0.2379], ["O", 0.1593, 0.3895, 0.8176], ["O", 0.0144, 0.9932, 0.6223], ["Er", 0.9915, 0.2438, 0.0558], ["O", 0.0538, 0.1201, 0.1955], ["Y", 0.1925, 0.0351, 0.0916], ["O", 0.6789, 0.3353, 0.2564], ["Y", 0.8762, 0.7661, 0.3183], ["Er", 0.6327, 0.1355, 0.5993], ["O", 0.4943, 0.8777, 0.9192], ["Er", 0.2038, 0.4065, 0.6317], ["Y", 0.5171, 0.7199, 0.3578], ["O", 0.2753, 0.8921, 0.1918], ["O", 0.1461, 0.8038, 0.4792], ["Y", 0.6899, 0.2065, 0.0989], ["O", 0.3027, 0.3316, 0.4682], ["Y", 0.163, 0.2178, 0.3351], ["Er", 0.2257, 0.5528, 0.8811], ["O", 0.4317, 0.3985, 0.2415], ["O", 0.0814, 0.5841, 0.6957], ["Y", 0.0512, 0.9721, 0.8228], ["Er", 0.8139, 0.1915, 0.8449], ["Er", 0.294, 0.4799, 0.3472], ["O", 0.343, 0.6384, 0.2633], ["Y", 0.0653, 0.9748, 0.4386], ["O", 0.24, 0.0677, 0.4377], ["Er", 0.6969, 0.0043, 0.3475], ["Er", 0.9161, 0.9901, 0.1453], ["O", 0.8877, 0.7113, 0.577], ["Er", 0.2316, 0.2156, 0.841], ["O", 0.6312, 0.206, 0.8774], ["O", 0.8103, 0.1162, 0.6704], ["Er", 0.8373, 0.9168, 0.6104], ["O", 0.7117, 0.6894, 0.3899], ["O", 0.1867, 0.2022, 0.6481], ["O", 0.8634, 0.9294, 0.421], ["O", 0.8282, 0.4804, 0.4296], ["Y", 0.6129, 0.8378, 0.0902], ["Y", 0.7102, 0.5241, 0.2606], ["O", 0.6544, 0.697, 0.9487], ["O", 0.3449, 0.438, 0.9825], ["O", 0.5999, 0.4377, 0.0344], ["O", 0.5987, 0.0484, 0.0733], ["O", 0.891, 0.8742, 0.7918], ["Y", 0.9583, 0.7017, 0.7891], ["O", 0.1777, 0.3933, 0.2256], ["O", 0.2412, 0.0209, 0.8913], ["Y", 0.999, 0.1866, 0.6224], ["Er", 0.5467, 0.304, 0.3843], ["O", 0.3976, 0.8409, 0.449], ["O", 0.6563, 0.9537, 0.5427], ["O", 0.4778, 0.0594, 0.6929], ["O", 0.5453, 0.5179, 0.4525], ["O", 0.8484, 0.1271, 0.0147], ["O", 0.5497, 0.896, 0.2751], ["O", 0.3685, 0.7983, 0.7202], ["O", 0.5748, 0.5032, 0.7874], ["O", 0.0287, 0.8741, 0.2652], ["Y", 0.4728, 0.4665, 0.6231], ["O", 0.027, 0.6288, 0.3023], ["Er", 0.7274, 0.6095, 0.5642], ["Er", 0.5061, 0.0643, 0.9006], ["O", 0.7799, 0.8697, 0.1866], ["Er", 0.4915, 0.8823, 0.6086], ["O", 0.8603, 0.3586, 0.9261], ["Er", 0.2186, 0.7093, 0.6309], ["O", 0.8265, 0.5738, 0.1262], ["O", 0.0387, 0.9544, 0.0104], ["O", 0.005, 0.1759, 0.4294], ["Y", 0.9979, 0.5572, 0.5014], ["O", 0.1933, 0.5517, 0.4922], ["O", 0.7071, 0.1863, 0.4394], ["Y", 0.3195, 0.2978, 0.1129], ["O", 0.4871, 0.1231, 0.4283], ["O", 0.3687, 0.6679, 0.9551], ["O", 0.9347, 0.3531, 0.1974], ["O", 0.1415, 0.7873, 0.8007], ["Y", 0.8475, 0.274, 0.3528], ["O", 0.0086, 0.1817, 0.8252], ["O", 0.5789, 0.6611, 0.1858], ["Er", 0.7354, 0.53, 0.946], ["O", 0.3693, 0.3197, 0.7246], ["O", 0.4003, 0.2053, 0.9573], ["Er", 0.3599, 0.1773, 0.573], ["O", 0.541, 0.2994, 0.5786], ["O", 0.0447, 0.5624, 0.9555], ["O", 0.0065, 0.3822, 0.603], ["Y", 0.188, 0.7611, 0.2988], ["O", 0.5881, 0.7171, 0.6388], ["O", 0.322, 0.5566, 0.7105], ["Y", 0.3079, 0.8418, 0.8957], ["O", 0.1675, 0.2254, 0.019]]}, "run_times": ["r²SCAN and HSE06 on the channel's crystal in our DFT code (4 atoms): 11 s on 16 vCPUs (Intel Xeon).", "melt, quench and vibrations of the glass with PET-MAD, 6 runs (100 atoms): 722 to 1,623 s each on 4 vCPUs (Intel Xeon).", "r²SCAN relaxation of the glass in our DFT code, 6 runs (100 atoms): 269 to 690 s each on 16 vCPUs (Intel Xeon).", "levels of the glass in our DFT code, once with HSE06 and twice with dielectric-dependent PBE0, 6 runs (100 atoms): 216 to 736 s each on 16 vCPUs (AMD EPYC, Intel Xeon).", "melt and quench of the insulator on the channel with PET-MAD, 10 runs (282 atoms): 687 to 2,097 s each on 16 vCPUs (AMD EPYC, Intel Xeon).", "r²SCAN relaxation of the stack in our DFT code, 10 runs (372 atoms): 693 to 1,261 s each on 16 vCPUs (Intel Xeon)."]}